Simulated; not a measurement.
{"formula": "V2CrSi6", "space_group": "C222", "property": "relaxed structure and formation energy", "method": {"name": "r²SCAN", "program": "dft", "known_error": "On magnetic metals in our tests, it missed measured formation enthalpies by 0.08 eV per atom and volumes by 2% on average. Its competing phases and elements may have used any of our builds. Put on one zero, their energies agreed within 0.13 meV per atom in nine of ten, but about one magnetic run in fifty ended in another state."}, "notes": ["A learned potential took the relaxation's first steps, and DFT finished it. No distortion of lower symmetry was looked for, except any that an order of spins or orbitals brings, so the crystal may be unstable against one.", "The hull is built from a list of measured and predicted phases of these elements, in the same method. Most of those were relaxed by a learned potential and then loosely by DFT, which in a few left the potential's cell as it was.", "In our tests the cohesive energies of 22 transition metals missed by 0.4 eV per atom on average, and a compound carries its elements' errors in proportion.", "The states at the Fermi level are averaged over about 0.1 eV.", "A label such as Si1 counts that element's sites, in the structure's order.", "The formation energy is relative to bcc V, antiferromagnetic bcc Cr and diamond Si.", "Our list of phases has no other structure of this formula, so none was compared.", "r²SCAN puts the magnetic metals Cr, Fe and Co too low in energy beside many of their compounds, so one that has been made can seem unstable, most of all where that element is among its competing phases. In our tests, the formation energies of CoSb, Co₂P, Zr₂Co, HfCo₂, FeGe, FeSi and Cr₃Si lay about 0.1 to 0.2 eV per atom above measured ones, but those of Pt's alloys with Cr or Fe (CrPt₃, FePt, FePt₃ and Fe₃Pt) lay about as far below.", "r²SCAN can give a metal moments that are too large, or that the real one lacks, and can choose the wrong order."], "values": {"formation_energy_eV_per_atom": -0.383, "energy_above_hull_meV_per_atom": 16, "cohesive_energy_eV_per_atom": 4.92, "band_gap_eV": 0.0, "states_at_fermi_level_per_eV_per_atom": 0.22, "unenhanced_sommerfeld_coefficient_mJ_per_K2_per_mol_of_atoms": 0.52, "density_g_per_cm3": 4.85, "volume_Å3_per_atom": 12.27, "magnetic_order": "ferromagnetic", "kind_of_order_is_decided_in_this_method": true, "net_moment_μB_per_formula_unit": 1.85, "dimensions_of_bonding": 3, "is_polar": false, "nearest_neighbours_Å": {"Si–Si": 2.46, "V–Si": 2.47, "Cr–Si": 2.48}, "neighbours": {"V": "10 Si at 2.47 to 2.61 Å, 2 Cr at 3.07 Å and 2 V at 3.10 Å", "Cr": "10 Si (4 at 2.48, 4 at 2.57 and 2 at 2.62 Å) and 4 V at 3.07 Å", "Si1": "5 Si (2 at 2.46, 1 at 2.55 and 2 at 2.61 Å), 2 V at 2.47 Å and 3 Cr (2 at 2.57 and 1 at 2.62 Å)", "Si2": "5 Si at 2.46 to 2.62 Å, 1 Cr at 2.48 Å and 4 V at 2.50 to 2.61 Å"}, "lowest_mixture_of_other_formulas": [{"formula": "VSi2", "space_group": "P6_222", "share_of_atoms": 0.667, "formation_energy_eV_per_atom": -0.464, "structure_is_from": "the Materials Project"}, {"formula": "CrSi2", "space_group": "I4/mmm", "share_of_atoms": 0.333, "formation_energy_eV_per_atom": -0.267, "structure_is_from": "the Materials Project"}], "energy_above_that_mixture_meV_per_atom": 16}, "structure": {"cell": {"a": 4.472, "b": 7.792, "c": 6.336}, "sites": [["V", "4k", 0.25, 0.25, 0.6692], ["Cr", "2a", 0, 0, 0], ["Si", "4g", 0, 0.3363, 0], ["Si", "8l", 0.2464, 0.4182, 0.3329]], "relaxed_in": "r²SCAN", "before_relaxation": {"source": "a calculated one from the Alexandria database", "space_group": "C222", "cell": {"a": 4.511, "b": 7.851, "c": 6.345}, "sites": [["V", "4k", 0.25, 0.25, 0.6665], ["Cr", "2a", 0, 0, 0], ["Si", "4g", 0, 0.3355, 0], ["Si", "8l", 0.2459, 0.419, 0.3315]]}}, "notes_on_the_results": {"notes": ["The CrSi₂ in the mixture lies 21 meV per atom below a measured form, which is in space group P6_422 (COD 1532201).", "The relaxed crystal is itself among the listed phases, one from Alexandria.", "Its electrons could fill whole bands, but these overlap the next by at least 1.53 eV."]}, "run_times": {"relaxation_and_ground_state": ["The learned potential PET-OMat, first guess at the structure, which DFT may not use (9 atoms): 14 s on 4 vCPUs (AMD EPYC).", "r²SCAN single point, 10 runs (9 atoms): from 19 s (90 k-points, spin-polarised) to 39 s (384 k-points, spin-polarised, light settings) on 4 vCPUs (Intel Xeon), summing to 5.0 min.", "r²SCAN single point, 17 runs (spin-polarised): from 7 s (18 atoms, 192 k-points, light settings) to 43 s (36 atoms, 192 k-points) on 16 vCPUs, summing to 4.5 min.", "r²SCAN relaxation, 4 runs (spin-polarised): from 15 s (9 atoms, 400 k-points, 6 steps) to 73 s (36 atoms, 192 k-points, 5 steps) on 16 vCPUs, summing to 2.4 min.", "r²SCAN single point with band energies (9 atoms, 768 k-points, bands at 315 k-points, spin-polarised): 11 s on 16 vCPUs (AMD EPYC).", "Together these used 2.2 vCPU-hours."]}}